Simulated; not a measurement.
{"formula": "MgAl2O4", "space_group": "R3m", "property": "effective masses", "method": {"name": "r²SCAN without spin–orbit coupling or phonons, as the bare bands' conductivity masses, averaged over each edge's carriers at 300 K", "program": "The DFT code and BoltzTraP2 26.3.1", "known_error": "We have no test on bands as narrow as its holes', whose masses depend strongly on the functional, and whose real carriers often hop as small polarons, while in our tests the electrons' masses of 12 semiconductors were 8% off HSE06's."}, "notes": ["A carrier's mass is the harmonic mean over directions.", "The distance to the next band is the least at one k-point, among the states within 0.1 eV of the edge.", "Values are capped at 50 mₑ. A heavier mass is only rough, and the interpolation's noise can make it far too light.", "Coordinates of k are in the reciprocal axes of the conventional cell.", "The remaining notes are on the crystal's structure and ground state.", "The gap in r²SCAN is typically 20 to 30% too narrow, by our tests."], "values": {"electron_mass_mₑ": 0.5, "electron_masses_by_direction_mₑ": {"in the ab plane": 0.42, "along c": 0.81}, "electron_density_of_states_mass_mₑ": 0.48, "effective_density_of_conduction_states_at_300_K_per_cm3": 8.4e+18, "conduction_bottom_at": "Γ", "distance_to_the_next_conduction_band_eV": 0.53, "hole_mass_mₑ": 6.9, "hole_masses_by_direction_mₑ": {"in the ab plane": 4.6, "along c": "over 50"}, "hole_density_of_states_mass_mₑ": 12, "effective_density_of_valence_states_at_300_K_per_cm3": 1e+21, "valence_top_at": "near k = (0, 0.13, 0.29)", "distance_to_the_next_valence_band_eV": 0.0}, "structure": {"cell": {"a": 5.708, "c": 56.065}, "sites": [["Mg", "3a", 0, 0, 0], ["Mg", "3a", 0, 0, 0.0602], ["Mg", "3a", 0, 0, 0.1548], ["Mg", "3a", 0, 0, 0.2488], ["Mg", "3a", 0, 0, 0.3111], ["Mg", "3a", 0, 0, 0.4042], ["Mg", "3a", 0, 0, 0.5617], ["Mg", "3a", 0, 0, 0.8105], ["Al", "3a", 0, 0, 0.4993], ["Al", "3a", 0, 0, 0.6555], ["Al", "3a", 0, 0, 0.7501], ["Al", "3a", 0, 0, 0.9058], ["Al", "9b", 0.1622, 0.8378, 0.1135], ["Al", "9b", 0.1639, 0.8361, 0.3633], ["Al", "9b", 0.1642, 0.8358, 0.8638], ["Al", "9b", 0.1664, 0.8336, 0.6139], ["O", "3a", 0, 0, 0.0952], ["O", "3a", 0, 0, 0.2133], ["O", "3a", 0, 0, 0.3451], ["O", "3a", 0, 0, 0.4665], ["O", "3a", 0, 0, 0.5961], ["O", "3a", 0, 0, 0.7175], ["O", "3a", 0, 0, 0.846], ["O", "3a", 0, 0, 0.9646], ["O", "9b", 0.1459, 0.8541, 0.6772], ["O", "9b", 0.1489, 0.8511, 0.9272], ["O", "9b", 0.1599, 0.8401, 0.428], ["O", "9b", 0.1635, 0.8365, 0.178], ["O", "9b", 0.1794, 0.8206, 0.0478], ["O", "9b", 0.1805, 0.8195, 0.7985], ["O", "9b", 0.1848, 0.8152, 0.2998], ["O", "9b", 0.1856, 0.8144, 0.5502]], "relaxed_in": "r²SCAN", "starting_structure": "a calculated one from the Materials Project"}, "ground_state": {"method": "r²SCAN", "program": "dft", "energy_above_hull_meV_per_atom": 19, "magnetic_order": "none"}, "notes_on_the_results": {"notes": ["The valence band comes within 0.02 eV of its top at Γ too.", "Holes, whose edge lies at a point near k = (0, 0.13, 0.29): 4.60 mₑ in the ab plane and 75000 along c, with a harmonic mean of 6.90. Their band comes within 0.02 eV of that edge at Γ, where the gap counts as direct. Their density-of-states mass, with all bands and valleys, is 12.0 mₑ. At the edge's own wavevector, the next band lies 0.14 eV lower. Among the states within 0.1 eV of the edge, that vertical distance falls to zero.", "The remaining notes are on the crystal's structure and ground state.", "The crystal lies 19 meV per atom above another structure of this formula, a measured one (COD 9005807) in space group Fd-3m."]}, "run_times": {"this_property": ["r²SCAN single point with band energies, 5 runs (56 atoms, 16 k-points): from 16 s (bands at 16 k-points) to 4.2 min (bands at 320 k-points) on 16 vCPUs (AMD EPYC), summing to 10 min.", "r²SCAN single point with band energies (56 atoms, 16 k-points, bands at 1 k-point): 14 s on 4 vCPUs (AMD EPYC).", "BoltzTraP2, band interpolation and Boltzmann transport (56 atoms, 8 bands, 284 irreducible k-points): 4 s on 4 vCPUs (AMD EPYC).", "Together these used 2.7 vCPU-hours."]}}